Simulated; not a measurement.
{"formula": "ZrCo", "space_group": "Pm-3m", "property": "relaxed structure and ground state", "method": {"name": "r²SCAN+rVV10", "program": "dft", "in_general": "The crystal is relaxed with density functional theory in a plane-wave PAW code, using r²SCAN+rVV10, with spin. That is r²SCAN, a meta-GGA functional, with the nonlocal rVV10 term for dispersion forces. DFT starts from a learned potential's guess (PET-MAD or PET-OMat) where that lies near the starting structure, and from the starting structure too where the guess goes far. A few collinear magnetic orders are tried wherever a moment survives, and the relaxation keeps the starting symmetry unless such an order lowers it. All this is at 0 K, for perfectly ordered crystals, without zero-point energy, spin–orbit coupling or a Hubbard U.", "caveats": ["In our tests, without rVV10, r²SCAN made most magnetic metals' net moments too large, a few by over half. A weak moment can be several times too large, and even a large one may not be real.", "r²SCAN puts the magnetic metals Cr, Fe and Co too low in energy beside many of their compounds, so one that has been made can seem unstable, most of all where that element is among its competing phases. In our tests, the formation energies of CoSb, Co₂P, Zr₂Co, HfCo₂, FeGe, FeSi and Cr₃Si lay about 0.1 to 0.2 eV per atom above measured ones, but those of Pt's alloys with Cr or Fe (CrPt₃, FePt, FePt₃ and Fe₃Pt) lay about as far below."]}, "notes": ["r²SCAN puts the magnetic metals Cr, Fe and Co too low in energy beside many of their compounds, so one that has been made can seem unstable, most of all where that element is among its competing phases. In our tests, the formation energies of CoSb, Co₂P, Zr₂Co, HfCo₂, FeGe, FeSi and Cr₃Si lay about 0.1 to 0.2 eV per atom above measured ones, but those of Pt's alloys with Cr or Fe (CrPt₃, FePt, FePt₃ and Fe₃Pt) lay about as far below.", "In our tests, without rVV10, r²SCAN made most magnetic metals' net moments too large, a few by over half. A weak moment can be several times too large, and even a large one may not be real."], "structure": {"cell": {"a": 3.198}, "sites": [["Zr", "1a", 0, 0, 0], ["Co", "1b", 0.5, 0.5, 0.5]], "relaxed_in": "r²SCAN+rVV10", "starting_structure": "a measured one from the Crystallography Open Database", "before_relaxation": {"space_group": "Pm-3m", "cell": {"a": 3.194}, "sites": [["Zr", "1a", 0, 0, 0], ["Co", "1b", 0.5, 0.5, 0.5]]}}, "values": {"volume_Å3_per_atom": 16.36, "density_g_per_cm3": 7.62, "formation_energy_eV_per_atom": -0.315, "cohesive_energy_eV_per_atom": 5.8, "band_gap_eV": 0.0, "magnetic_order": "ferromagnetic", "net_spin_moment_μB_per_formula_unit": 0.99, "largest_atomic_spin_moment_μB": 1.48}, "measured": ["Measured at an unlisted temperature: a = 3.194 Å (Vestnik Moskovskogo Universiteta, Khimiya 23, 35, 1968; COD 1524036). The relaxed volume is 0.4% larger."], "notes_on_the_results": {"notes": ["Relaxed ZrCo: space group Pm-3m, 2 atoms in the primitive cell, 16.36 Å³ per atom, 7.62 g/cm³", "Neighbours: Zr has 8 Co at 2.77 Å and 6 Zr at 3.20 Å. Co has 8 Zr at 2.77 Å and 6 Co at 3.20 Å.", "Formation energy: −0.315 eV per atom, from ω-Zr (space group P6/mmm, lower in r²SCAN+rVV10 than its usual form) and ferromagnetic fcc Co (space group Fm-3m, lower in r²SCAN+rVV10 than its usual form).", "Cohesive energy: 5.80 eV per atom, from free atoms. The elements' own are Zr 5.98, Co 4.99. The calculated values leave out spin–orbit coupling.", "Magnetism: ferromagnetic, with a net moment of 0.99 μB per formula unit (μ₀M = 0.351 T). The moments within atomic spheres, whose radii are about 0.4 of each atom's shortest bond and so grow with it, are Zr −0.21, Co 1.48 μB.", "This is the lowest state found from six collinear starts. On the structure relaxed from parallel spins, rougher runs with fewer k-points give the states these energies in meV per Co, by the share of Co–Co pairs that are opposed: parallel, 0; 1/6 at 3.20 Å, +21; 1/3 at 3.20 Å, +73; 2/3 at 3.20 Å, +106; all at 3.20 Å, +135. With each relaxed and with the full k-points, the best other state lies 16.6 meV per Co higher. The best other state turns over less often than the simplest orders do, as with two layers up and two down, or unevenly, as with one spin in four. The lowest of those simplest orders lies at +74 meV per Co with the full k-points. The list leaves out the state without moments, which lies at +396.", "Band gap (r²SCAN+rVV10): none, so it is a metal. The density of states at the Fermi level, averaged over about 0.1 eV, is 0.52 per eV per atom. Its spin polarisation is 56%, in favour of the majority spin."]}, "run_times": {"this_calculation": ["The learned potential PET-OMat, first guess at the structure, which DFT may not use (2 atoms): 5 s on 4 vCPUs (AMD EPYC).", "r²SCAN+rVV10 single point, 8 runs: from 2 s (2 atoms, 13×13×13 k-mesh, light settings) to 22 s (8 atoms, 512 k-points, spin-polarised, light settings) on 4 vCPUs (AMD EPYC), summing to 60 s.", "r²SCAN+rVV10 single point (8 atoms, 1,728 k-points, spin-polarised): 16 s on 16 vCPUs (AMD EPYC).", "r²SCAN+rVV10 relaxation (2 atoms, 2,916 k-points, spin-polarised, 5 steps): 28 s on 4 vCPUs (AMD EPYC).", "r²SCAN+rVV10 relaxation, 3 runs (spin-polarised): from 18 s (2 atoms, 6,912 k-points, 4 steps) to 27 s (8 atoms, 256 k-points, 7 steps) on 16 vCPUs (AMD EPYC), summing to 68 s.", "r²SCAN+rVV10 single point with band energies (2 atoms, 6,912 k-points, bands at 231 k-points, spin-polarised): 20 s on 4 vCPUs (AMD EPYC).", "Together these used 30 vCPU-minutes."]}}